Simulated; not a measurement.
{"formula": "SrLaMgIn", "space_group": "P4mm", "property": "electric field gradients and quadrupole couplings", "method": {"name": "r²SCAN", "program": "dft", "known_error": "In our tests on 74 crystals, 83 quadrupole couplings of various elements lay typically 10% from the measured ones, and within 25% four times in five, though small ones can be far off."}, "notes": ["The gradients are for atoms at rest. Vzz is the tensor's principal value of largest size. A coupling is the size of eQVzz/h, for the isotope's tabulated quadrupole moment Q (Stone, IAEA, INDC(NDS)-0833, 2021).", "Spin–orbit coupling is left out, which can move the gradients at and beside In. In our tests it moved some heavy elements' by next to nothing, and Bi's in Bi₂Se₃ by over half."], "caution": "Some of these results are doubtful; see the notes after them.", "structure": {"cell": {"a": 4.044, "c": 8.119}, "sites": [["Sr", "1a", 0, 0, 0], ["La", "1a", 0, 0, 0.484], ["Mg", "1b", 0.5, 0.5, 0.7272], ["In", "1b", 0.5, 0.5, 0.2577]], "relaxed_in": "r²SCAN", "starting_structure": "a calculated one from the Alexandria database"}, "values": {"sites": {"Sr": {"Vzz_1e21_V_per_m2": -1.65, "asymmetry": 0.0, "isotope": "87Sr", "quadrupole_coupling_size_MHz": 12.2, "highest_NQR_line_MHz": 2.03}, "La": {"Vzz_1e21_V_per_m2": 4.43, "asymmetry": 0.0, "isotope": "139La", "quadrupole_coupling_size_MHz": 22.1, "highest_NQR_line_MHz": 4.73}, "Mg": {"Vzz_1e21_V_per_m2": 0.86, "asymmetry": 0.0, "isotope": "25Mg", "quadrupole_coupling_size_MHz": 4.15, "highest_NQR_line_MHz": 1.25}, "In": {"Vzz_1e21_V_per_m2": -5.73, "asymmetry": 0.0, "Vzz_axis": "along c", "isotope": "115In", "quadrupole_coupling_size_MHz": 107, "highest_NQR_line_MHz": 17.8}}}, "ground_state": {"method": "r²SCAN", "program": "dft", "energy_above_hull_meV_per_atom": 75, "magnetic_order": "none"}, "notes_on_the_results": {"notes": ["By Löwdin's projections, In's p orbital along the axis of Vzz holds 0.92 electrons, and the two across it 0.71 each on average. These counts move charge from anions to cations, so they compare only between sites with like neighbours, and to about 0.03 electron. In our tests such counts followed large changes of a gradient, but not always those of about 10%.", "At Sr, La and Mg, a coarser mesh of k-points may change the gradient by up to a quarter, or by 0.04 × 10²¹ V/m² where it is small."]}, "run_times": {"this_property": ["r²SCAN single point with electric field gradients (4 atoms, 7,744 k-points): 30 s on 16 vCPUs (Intel Xeon).", "r²SCAN single point with electric field gradients (4 atoms, 2,744 k-points): 45 s on 4 vCPUs (Intel Xeon).", "r²SCAN single point (4 atoms, 1,620 k-points): 42 s on 4 vCPUs (Intel Xeon).", "Together these used 14 vCPU-minutes."]}}